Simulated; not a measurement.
{"formula": "MgZn2N2", "space_group": "P-3m1", "property": "point defect", "of": {"defect": "N vacancy"}, "method": {"name": "HSE06 supercell at one k-point, with the atoms held where r²SCAN left them after a search in PBEsol, and corrected for its size", "program": "VASP 6.6.1, with our DFT code for the band gap and the permittivities, and pydefect 0.10.1 for the correction", "known_error": "Seven anion vacancies' levels were 0.5 eV from measured ones on average."}, "notes": ["Charges from +3 to +1 were calculated, in a supercell of 90 atoms whose images lie 9.9 Å apart. There, at one mean-value k-point, away from Γ, VASP relaxed five defect structures with PBEsol, and then, with r²SCAN, the best at each charge that the defect held. A relaxation stops, often at its first step in the second functional, once it is predicted to gain under 4 meV more in the first or 8 meV in the second, and that gain is counted. One that runs out of steps may have up to 50 meV left. The size correction (after Kumagai and Oba) uses a static permittivity of 18 to 59 by axis.", "VASP then ran HSE06 on one of the defect's structures and on the perfect cell, with the atoms held. Those are the states that were stable in r²SCAN or might become so, and the hybrid hasn't tested any other charge. The valence-band top is the perfect cell's highest level, moved by r²SCAN's step from its k-point to the true top, and the gap of 1.5 eV is HSE06's by our DFT code.", "A shallow level's depth isn't the hybrid's own, since the model takes its mass and permittivity from the study in r²SCAN."], "caution": "Some of these results are doubtful; see the notes after them.", "structure": {"cell": {"a": 3.309, "c": 5.73}, "sites": [["Mg", "1a", 0, 0, 0], ["Zn", "2d", "1/3", "2/3", 0.3476], ["N", "2d", "1/3", "2/3", 0.7665]], "relaxed_in": "r²SCAN", "starting_structure": "a calculated one from the Alexandria database"}, "values": {"host_band_gap_eV": 1.45, "stable_charges": [1, 0], "further_charges_may_be_stable": true, "transition_levels": [{"charges": "+1/0", "above_valence_band_eV": 1.45, "below_conduction_band_eV": 0.0, "kind": "shallow donor"}]}, "ground_state": {"method": "r²SCAN", "program": "our DFT code", "energy_above_hull_meV_per_atom": 30, "magnetic_order": "none"}, "notes_on_the_results": {"notes": ["As the Fermi level rises through the gap, the defect's charge goes from +1 to 0. (+1/0) is shallow: no supercell had that charge, and a hydrogen-like model with a calculated band mass of 0.13 free-electron masses binds it by under 0.01 eV. No negative state was found to be stable in the gap.", "Counting from the valence-band top, the study from r²SCAN's energies, in the same gap, has (+1/0) shallow, under 0.01 eV from the conduction-band bottom by a hydrogen-like model.", "At a charge of +1, its 4 nearest Zn (at first 2.02 to 2.40 Å away) move about 0.1 Å inwards, and its 3 nearest Mg (at first 2.33 Å away) move about 0.2 Å outwards.", "No run was made at a charge of 0, so a deeper state there isn't ruled out. No run was made at a negative charge, since the search stops where PBEsol shows no level of the defect's own for more electrons, so such a state isn't ruled out.", "The remaining notes are on the crystal's structure and ground state.", "At its size, the gap in r²SCAN is typically 20 to 40% too narrow, by our tests, and can be under half the real one."]}, "run_times": {"this_property": ["Our DFT code, r²SCAN single point (5 atoms, 196 k-points): 4 s on 4 vCPUs (AMD EPYC).", "Our DFT code, HSE06 single point (5 atoms, 320 k-points): 12 s on 16 vCPUs (AMD EPYC).", "Our DFT code, r²SCAN single point with band energies (5 atoms, 375 k-points, bands at 4 k-points): 5 s on 4 vCPUs (AMD EPYC).", "Our DFT code, r²SCAN DFPT Γ-point phonons, permittivity and Born charges with their ground state (5 atoms, 847 k-points, further k-points of its own for the field's response): 34 s on 4 vCPUs (Intel Xeon 6975P-C).", "pydefect, finite-size charge corrections, 7 runs: 2 to 3 s each on 4 vCPUs (AMD EPYC), summing to 20 s.", "Its runs, timed or not, include those on the perfect crystal, and the semilocal search for the defect's structures."]}}